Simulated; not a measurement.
{"step": "Ru(C2H5)Cl(CO)3* → Ru(C2H4)Cl(CO)3* + H*", "face": "RuAl(100)", "about": "Part of a network of reactions for the thermal atomic layer deposition of RuAl on itself. The slab was cut from the crystal at rev-vdW-DF2's lattice (a = 2.993 Å), and is 8.8 Å thick, with its lowest 57% of atoms held and Al outermost. In rev-vdW-DF2 it had the lowest surface energy of 8 endings of 5 low-index faces that aren't polar, each in its smallest cell, at chemical potentials midway between those of the film's equilibria with its two neighbouring solids. In rev-vdW-DF2's tests of this slab with Cl, CO and an adatom, a finer k-mesh than the energies' moved an energy of adsorption by up to 0.02 eV (0.9%), a wider cell (where the site was the same) by 0.02 eV (0.9%), and more held layers by 0.02 eV (1.2%), where the percentages are of those energies' mean size.", "method": "Plane-wave PAW DFT in our DFT code. rev-vdW-DF2 made the structures and vibrations, from starts that learned potentials proposed, and r²SCAN+rVV10, optB88-vdW and RPBE are single points on those structures. optB88-vdW is close kin to rev-vdW-DF2, so their agreement shows little, and RPBE has no dispersion, so it binds large fragments too weakly. A star marks what is adsorbed. Each fragment is alone in its cell on a clean face, where a film that grows is crowded and rough. Energies are electronic, with no zero-point energy unless they say so. The slab is Al72Ru54, with its lowest 72 atoms held, in a cell of 1.61 nm² by 27.5 Å, with a dipole correction. Its k-mesh is 2×2 shifted for structures and 3×3 for energies, which are extrapolated from a Gaussian smearing of 0.2 eV. Each energy had a search for lower electronic states. rev-vdW-DF2's also tested for a magnet, and the other methods have spin only where it found one. Wavenumbers are with the slab held still, so by the reduced mass the stretch of a bond to one of its atoms is too low, by up to about half where that atom is much the lighter. Reactants and products are each at their lowest found, and apart, from runs that aren't among those timed here. Atoms count as bonded within 1.22 times the sum of their covalent radii plus 0.1 Å, and hollows of different stacking aren't told apart.", "search": "The learned potential PET-MAD began 18 scans and 40 guesses with the bonds half made, and refined the lowest, which it also tried at 24 other places. Another learned potential climbed from 32 copies of the lowest tops. DFT tried 4 of the lowest paths, and a lower one may exist. Moves between sites and conformers are taken to be faster than the step. One calculator jumped between all these structures, which is the likely cause of any warning on its trajectory's energy.", "known_errors": ["Against 15 barriers of small molecules on Ru, Rh, Ir and NiAl, derived from measurements (three are those of functionals that match molecular beams, one of them RPBE), the mean absolute error was 0.41 eV (46% of the mean size) in rev-vdW-DF2, 0.50 (55%) in r²SCAN+rVV10, 0.35 (39%) in optB88-vdW and 0.16 (18%) in RPBE. On average rev-vdW-DF2 put the 7 from the gas 0.56 eV (77%) too low, the 5 splittings on the surface 0.29 eV (31%) too low and the 3 recombinations 0.28 eV (22%) too high. In rev-vdW-DF2, 29 differences between them of over 0.2 eV (0.87 on average) were 58% off, and 86% had the right sign. So rev-vdW-DF2 missed our pass mark (0.2 eV and 25%, with differences under 50% off and 85% right in sign). RPBE met it. Trends between faces are barely tested. No measured case had a halogen, a precursor or a large ligand, or was on Mo or a silicide.", "In all 26 whole reactions that were checked against tabulated enthalpies (of metal halides, carbonyls and RuO₄), all four methods put the way from the gaseous precursor to the film too far uphill, by a mean 1.6 to 1.9 eV a molecule (47% to 57% of the mean size). Their spread doesn't show this error, and how it's shared among the steps is unknown.", "A random 162 steps were searched again on PET-MAD alone, about three times as hard and from another seed. In rev-vdW-DF2 its top was over 0.1 eV lower (about 14% of a typical barrier) in 24, and that much higher in 11. Only 10 of the lower ones were converged saddles that lead to the products, and those were at most 0.5 eV lower.", "As a test of the program alone, VASP made r²SCAN+rVV10 single points on the same structures for 1099 steps of smaller fragments without spin. Its barriers differed from our DFT code's by a mean 0.004 eV (0.6% of their mean size), and by at most 0.03."], "outcome": "The top is a saddle that was converged on DFT's forces, with a negative curvature along its mode. DFT relaxations from its two sides gave the structures before and after it. Those could stop at 0.05 eV/Å, so either may be a shelf and no true minimum.", "top_above_the_reactants_eV": {"rev-vdW-DF2": 1.59, "r²SCAN+rVV10": 1.58, "optB88-vdW": 1.64, "RPBE": 1.8, "range": "0.22 eV, 13% of their mean size (0.06 eV without RPBE)"}, "reaction_energy_eV": {"rev-vdW-DF2": 0.4, "r²SCAN+rVV10": 0.58, "optB88-vdW": 0.29, "RPBE": 0.58, "range": "0.29 eV, 63% of their mean size (0.29 eV without RPBE)", "signs": "agree"}, "rates": {"about": "By transition-state theory, at kT/h over the highest in free energy of the top and the two sides, with no tunnelling, diffusion or count of equivalent paths. Where two fragments meet, a constant is per site, and is to be multiplied by both coverages. The adsorbate's atoms vibrate harmonically on a rigid slab, with imaginary modes and those under 50 cm⁻¹ raised to that, which understates the entropy of what is loosely bound.", "°C": [200, 300, 400], "forward": {"rev-vdW-DF2_zero_point_change_to_the_top_eV": -0.2, "rev-vdW-DF2_prefactor_over_the_top_at_300_°C_per_s": "1.8e+12", "log10_rate_constant_per_s": {"rev-vdW-DF2": [-2.7, 0.0, 1.8], "r²SCAN+rVV10": [-2.5, 0.1, 1.9], "optB88-vdW": [-3.2, -0.5, 1.5], "RPBE": [-4.9, -1.9, 0.3], "range": [2.4, 2.0, 1.6], "range_without_RPBE": [0.7, 0.6, 0.4]}}, "backward": {"rev-vdW-DF2_zero_point_change_to_the_top_eV": -0.06, "rev-vdW-DF2_prefactor_over_the_top_at_300_°C_per_s": "2.2e+13", "log10_rate_constant_per_s": {"rev-vdW-DF2": [1.2, 3.3, 4.9], "r²SCAN+rVV10": [3.2, 5.0, 6.3], "optB88-vdW": [-0.6, 1.9, 3.6], "RPBE": [0.9, 3.1, 4.6], "range": [3.8, 3.1, 2.7], "range_without_RPBE": [3.8, 3.1, 2.7]}}}, "in_rev-vdW-DF2": {"apart": {"Ru(C2H5)Cl(CO)3*": "Ru to 3 Al; C to 1 Al (×2); Cl to 1 Al", "Ru(C2H4)Cl(CO)3*": "Ru to 1 Al; O to 1 Al (×2); C to 1 Al; Cl to 1 Al", "H*": "H to 1 Al"}, "along_the_path": {"before": {"eV_against_the_top_on_the_structures_mesh": -1.48, "parting_C5–H7_Å": 1.1, "bonded": "Ru to 1 Al; O to 1 Al (×2); Cl to 1 Al"}, "top": {"eV_against_the_top_on_the_structures_mesh": 0.0, "parting_C5–H7_Å": 1.58, "bonded": "Ru to 1 Al; C to 1 Al; H to 1 Al; O to 1 Al (×2); Cl to 1 Al"}, "after": {"eV_against_the_top_on_the_structures_mesh": -1.23, "parting_C5–H7_Å": 2.67, "bonded": "Ru to 1 Al; C to 1 Al; H to 1 Ru; O to 1 Al (×2); Cl to 1 Al"}}, "at_the_top": {"bonds_to_the_slab_Å": {"Ru1–Al(s)": [2.8], "C5–Al(s)": [2.18], "H7–Al(s)": [1.74], "O12–Al(s)": [2.09], "O14–Al(s)": [2.19], "Cl15–Al(s)": [2.32]}, "own_bonds_Å": {"Ru1–C2": 2.22, "C2–C5": 1.5, "Ru1–C9": 1.96, "C9–O10": 1.15, "Ru1–C11": 1.81, "C11–O12": 1.21, "Ru1–C13": 1.88, "C13–O14": 1.19, "Ru1–Cl15": 2.61}, "bader_charge_e": -2.35, "bader_charges_e": {"Ru1": 0.6, "C2": -0.18, "C5": -0.43, "C9": 0.94, "O10": -1.11, "C11": 0.63, "O12": -1.3, "C13": 0.8, "O14": -1.28, "Cl15": -0.77}, "work_function_eV": {"clean": 3.39, "with_it": 4.08}, "largest_move_of_a_slab_atom_Å": 0.2, "wavenumbers_cm-1": "1405i 47 49 60 67 84 103 110 123 145 159 176 190 194 226 286 328 352 396 415 426 444 469 526 550 569 577 606 687 775 954 1015 1036 1118 1191 1347 1397 1552 1672 1788 1998 2799 2893 2912 2962", "structure_Å": "Ru1 0.00 0.00 2.97; C2 1.51 -1.62 3.05; H3 0.90 -2.50 2.77; H4 1.80 -1.75 4.11; C5 2.73 -1.49 2.19; H6 3.41 -0.70 2.54; H7 2.57 -0.54 0.93; H8 3.37 -2.41 2.20; C9 -0.17 -0.24 4.91; O10 -0.14 -0.20 6.06; C11 1.32 1.13 2.45; O12 2.17 1.94 2.17; C13 -1.27 1.34 2.64; O14 -1.91 2.25 2.22; Cl15 -1.76 -1.87 2.49; Al(s) 0.32 0.12 0.19; Al(s) 2.45 -2.06 0.10; Al(s) 2.44 2.23 0.12; Al(s) -1.78 2.25 0.03; Al(s) -1.75 -1.97 0.17"}}, "notes": ["Whatever has over nine atoms other than H is in a wider cell than the rest. Each energy is taken against its own cell's clean slab."], "run_times": ["a search for a fragment's poses with the learned potential PET-MAD (141 atoms): 908 s on 16 vCPUs (AMD EPYC).", "a search for a step's saddles with the learned potential PET-MAD (141 atoms): 1,429 s on 16 vCPUs (AMD EPYC).", "rev-vdW-DF2 search for a saddle and its ends in our DFT code, with the learned potential PET-MAD choosing the steps, 2 runs (141 atoms): 1,074 to 5,650 s each on 16 vCPUs (AMD EPYC, Intel Xeon).", "rev-vdW-DF2 relaxation of a slab in our DFT code (126 atoms): 84 s on 16 vCPUs (AMD EPYC).", "rev-vdW-DF2 single point on a slab in our DFT code, with a search for lower electronic states, 3 runs (126 to 141 atoms): 52 to 943 s each on 16 vCPUs (AMD EPYC, Intel Xeon).", "r²SCAN+rVV10 single point on a slab in our DFT code, with a search for lower electronic states, 2 runs (126 to 141 atoms): 271 to 325 s each on 16 vCPUs (AMD EPYC).", "optB88-vdW single point on a slab in our DFT code, with a search for lower electronic states, 2 runs (126 to 141 atoms): 89 to 91 s each on 16 vCPUs (AMD EPYC).", "RPBE single point on a slab in our DFT code, with a search for lower electronic states, 2 runs (126 to 141 atoms): 63 to 80 s each on 16 vCPUs (AMD EPYC).", "searches for saddles and their ends with a learned potential, and not DFT (141 atoms): 29 s on one shared H100.", "rev-vdW-DF2 force constants of an adsorbate by finite differences in our DFT code, 3 runs (141 atoms): 742 to 1,267 s each on 16 vCPUs (AMD EPYC)."]}